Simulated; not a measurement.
{"formula": "Co2MnGa", "space_group": "P4/mmm", "property": "optical response and colour of a metal", "method": {"name": "r²SCAN", "program": "dft", "known_error": "In our tests on 21 metals, its reflectance near 633 nm missed the measured one by 4 percentage points in the median, but by 19 to 28 in copper, TiN and AuAl₂, and in an earlier test by 38 in VN."}, "notes": ["The spectrum is that of independent particles, without local fields or spin–orbit coupling. The free electrons' damping isn't calculated, but taken as 0.1 eV. The transitions between bands are smeared by 0.1 eV, and their lifetimes, which would smooth peaks and dips, are left out.", "A reflectance is a flat surface's at normal incidence, and the colour is that of its mirror reflection in daylight. They and ε are means over polarisations. The film is free-standing and has that mean ε, and the sunlight is AM1.5G. The sphere is far smaller than the wavelength, and a value for a range is a mean over photon energy.", "These are the figures of the magnetic order that is given, and can change much with that order. The plasma energy and colour can be far off if the moments are false.", "The lowest plasmon is taken as the first energy at which ε₁ rises through zero with an ε₂ under 2, or under 5 if that zero is sharp. The strongest peak of energy loss can lie far higher. Over 8 eV ε₁ often grazes zero, so the plasmon can be many eV wide, and another zero could have counted. Its energy hasn't been tested against measurement.", "The remaining notes are on the crystal's structure and ground state.", "r²SCAN puts the magnetic metals Cr, Fe and Co too low in energy beside many of their compounds, so one that has been made can seem unstable, most of all where that element is among its competing phases.", "A non-collinear magnetic order, of which none was calculated, may be lower.", "r²SCAN can give a metal moments that are too large, or that the real one lacks, and can choose the wrong order."], "caution": "The crystal's structure or ground state is in some doubt; see the notes after the results.", "structure": {"cell": {"a": 3.989, "c": 2.892}, "sites": [["Co", "2e", 0, 0.5, 0.5], ["Mn", "1a", 0, 0, 0], ["Ga", "1c", 0.5, 0.5, 0]], "relaxed_in": "r²SCAN", "starting_structure": "a calculated one from the Open Quantum Materials Database"}, "values": {"unscreened_plasma_energy_of_free_electrons_eV": 3.74, "least_unscreened_plasma_energy_over_polarisations_eV": 3.56, "polarisation_of_plasmon_and_onset": "along c", "lowest_plasmon_eV": 17.26, "interband_onset_eV": null, "reflectance_percent": {"450 nm": 55, "550 nm": 46, "633 nm": 48, "650 nm": 48}, "permittivity_at_633_nm": {"ε1": 6.9, "ε2": 19}, "interband_ε2": {"0.5 eV": 66, "0.75 eV": 38, "1 eV": 21, "1.25 eV": 16, "1.5 eV": 17, "2 eV": 18, "3 eV": 21, "5 eV": 8.7}, "colour_CIELAB": {"L*": 74, "a*": 4, "b*": -6, "C*": 7}, "sunlight_absorbed_by_an_opaque_piece_percent": 47, "daylight_through_a_10_nm_film_percent": 24, "width_of_hyperbolic_range_eV": 0.0, "absorption_of_a_small_sphere_in_water_um2_per_um3": {"400 to 700 nm": 10, "700 to 1350 nm": 6.5}, "mean_interband_ε2_from_800_to_2500_nm": 28}, "ground_state": {"method": "r²SCAN", "program": "dft", "energy_above_hull_meV_per_atom": 45, "magnetic_order": "ferromagnetic"}, "notes_on_the_results": {"notes": ["The free electrons' plasma energy is 3.74 eV (3.6 across c and 4.1 along c). The plasmon is given for light polarised along c, where the crystal conducts best. That polarisation's ε₁ first rises through zero at 1.27 eV, but with an ε₂ of 19 that is too damped to count as a plasmon. The lowest zero that is sharp, or has little loss, is the plasmon at 17.26 eV.", "Up to 8 eV, the mean ε₂ of the transitions between bands has a local peak of 24 at 2.8 eV. For light polarised along c, the ε₂ of the transitions between bands is already over 1 at 0.3 eV, the lowest energy that is looked at, so no onset is given. A clear window, in which it stays under 1 just above the plasmon, is looked for only where the plasmon lies under 5 eV.", "At 633 nm, by axis, ε is 6.5 + 22i across c and 7.9 + 12i along c. Depending on the polarisation, it reflects 52% across c and 40% along c, a contrast of 12 points.", "Between 0.5 and 5 eV, a small sphere of it in water absorbs with its most prominent peak at 1.25 eV, where its cross-section for each volume is 7.6 μm² per μm³ and ε is 1.8 + 15i for the polarisation that absorbs most. By 5 eV that cross-section has risen further, to 55. The sphere's plasmon needs ε₁ near −3.5 and a small ε₂.", "From 4.57 eV to 5.11 eV, ε₁ is negative for one polarisation and positive for another, and that is the widest of several such stretches. But to count as hyperbolic it has to be larger in size than ε₂ in both, and no such range is 0.05 eV wide. Within that stretch it comes nearest at 4.80 eV, where ε is −1.5 + 8.2i across c and 1.6 + 8.1i along c.", "The remaining notes are on the crystal's structure and ground state.", "Another structure of this formula, one from the Materials Project in space group Fm-3m, lies 44 meV per atom below the crystal."]}, "run_times": {"this_property": ["r²SCAN single point with independent-particle optics (4 atoms, 4,608 k-points, 31 empty bands, spin-polarised): 20 min on 4 vCPUs (AMD EPYC)."]}}